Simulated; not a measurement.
{"formula": "K2UO3S", "space_group": "Immm", "property": "refractive index and optical absorption", "method": {"name": "r²SCAN by independent particles, moved to HSE06's gap, without excitons, local fields, phonons or spin–orbit coupling", "program": "dft", "known_error": "In our tests on 54 crystals with direct gaps over 1.2 eV, it missed the refractive index measured below the gap by 3% on average, while Abbe numbers were about a quarter too high, and absorption near the edge was often only half the measured."}, "notes": ["The onsets share the error of HSE06's gap. In our three tests on gaps that end in an empty f level, HSE06 without spin–orbit coupling lay 0 to 1.1 eV above the measured optical gap.", "Coordinates of k are in the reciprocal axes of the conventional cell.", "The remaining notes are on the crystal's structure and ground state.", "Where empty 5f levels set the gap, that in r²SCAN can be far narrower than a hybrid functional's, and we haven't tested it against measurement.", "With spin–orbit coupling a gap in r²SCAN is usually too narrow, so it needn't be nearer the real one than the gap without."], "caution": "Some of these results are doubtful; see the notes after them.", "values": {"refractive_index_at_long_wavelengths": 1.93, "electronic_permittivity": 3.71, "refractive_index_at_589_nm": 2.02, "refractive_index_at_589_nm_by_polarisation": {"along a": 2.0, "along b": 2.18, "along c": 1.89}, "birefringence_at_long_wavelengths": 0.171, "birefringence_at_589_nm": 0.29, "abbe_number": 10, "onset_of_direct_absorption_at_1_per_μm_eV": 3.12, "onset_above_band_gap_eV": 0.0, "onset_of_direct_absorption_at_10_per_μm_eV": 3.25, "direct_absorption_at_589_nm_per_μm": 0, "efficiency_of_an_ideal_solar_cell_0.5_μm_thick_by_direct_absorption_percent": 3.3}, "structure": {"cell": {"a": 4.303, "b": 5.443, "c": 13.32}, "sites": [["K", "4i", 0, 0, 0.3397], ["U", "2a", 0, 0, 0], ["O", "2b", 0, 0.5, 0.5], ["O", "4i", 0, 0, 0.1412], ["S", "2d", 0.5, 0, 0.5]], "relaxed_in": "r²SCAN", "starting_structure": "a calculated one from the Alexandria database"}, "ground_state": {"method": "r²SCAN", "program": "dft", "energy_above_hull_meV_per_atom": 106, "magnetic_order": "none"}, "notes_on_the_results": {"notes": ["Every transition is moved up by 1.08 eV, which makes the least direct gap 3.12 eV, as in HSE06. That is also its band gap.", "The transition across r²SCAN's least direct gap, at the zone-boundary point k = (0.5, 0.5, 0), is weak: its Kane energy 2|p|²/m is 0.35 eV, as a mean over polarisations (0.01 along a, 1.0 along b and 0.00 along c). That is summed over the 2 transitions within about 0.03 eV of the lowest. No transition at that point up to 3.0 eV higher has a mean Kane energy of 1 eV.", "Some polarisation reaches 1 per μm at 3.12 eV, and at 3.48 eV all of them do, a spread of 0.36 eV. By axis, it is first reached at 3.31 eV along a, 3.12 eV along b and 3.48 eV along c.", "Up to 10 eV, the mean ε₂, smoothed by 0.1 eV, has 6 peaks, of which the lowest in energy and the most prominent are 2.6 at 4.1 eV, 2.6 at 6.7 eV, 4.6 at 7.9 eV and 4.8 at 8.5 eV.", "Sunlight (AM1.5G) offers 1.3 mA/cm² above the band gap of 3.12 eV, of which a film 500 nm thick on a mirror, with no reflection at its front, absorbs 1.3. With only the radiative loss of a perfect absorber with that gap, a film's efficiency would be 3.3%.", "With an empty 5f shell, the real absorption can begin far under HSE06's gap. UO₃'s begins about 1 eV under it (Wei et al., Chem. Sci. 16, 6744, 2025), and uranyl salts absorb from 2.5 eV (Skrodzki et al., Sci. Rep. 8, 11629, 2018), though our HSE06 gives UO₂F₂ a gap of 5.0 eV. If p, d or f levels of uranium form a band edge, spin–orbit coupling mixes them, which can brighten a weak or forbidden transition, though not one that parity forbids, and can shrink the spread between polarisations. r²SCAN misplaces the f levels of uranium, so the transitions from or to them are unreliable.", "Spin–orbit coupling, which is left out, narrows the least direct gap by 0.32 eV, and may move the onsets by as much. A solar cell's efficiency could be far from this one."]}, "run_times": {"this_property": ["HSE06 single point with band energies (7 atoms, 72 k-points, bands at 1 k-point): 32 s on 16 vCPUs (Intel Xeon).", "r²SCAN single point with independent-particle optics (7 atoms, 120 k-points, 60-point k-mesh for the optics, 70 bands, k·p interpolation between the k-points): 55 s on 4 vCPUs (Intel Xeon).", "r²SCAN single point with independent-particle optics (7 atoms, 120 k-points, 1 k-point for the optics, 25 empty bands): 20 s on 4 vCPUs (Intel Xeon).", "Together these used 14 vCPU-minutes."]}}